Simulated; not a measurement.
{"formula": "CaCuAu4Ga2", "space_group": "R-3m", "property": "optical response and colour of a metal", "method": {"name": "r²SCAN", "program": "dft", "known_error": "In our tests on 21 metals, its reflectance near 633 nm missed the measured one by 4 percentage points in the median, but by 19 to 28 in copper, TiN and AuAl₂, and in an earlier test by 38 in VN."}, "notes": ["The spectrum is that of independent particles, without local fields or spin–orbit coupling. The free electrons' damping isn't calculated, but taken as 0.1 eV. The transitions between bands are smeared by 0.1 eV, and their lifetimes, which would smooth peaks and dips, are left out.", "A reflectance is a flat surface's at normal incidence, and the colour is that of its mirror reflection in daylight. They and ε are means over polarisations. The film is free-standing and has that mean ε, and the sunlight is AM1.5G. The sphere is far smaller than the wavelength, and a value for a range is a mean over photon energy.", "r²SCAN puts the filled d bands of Au too high, so any transitions from them begin too low, in a true metal by some tenths of an eV.", "The lowest plasmon is taken as the first energy at which ε₁ rises through zero with an ε₂ under 2, or under 5 if that zero is sharp. The strongest peak of energy loss can lie far higher. Over 8 eV ε₁ often grazes zero, so the plasmon can be many eV wide, and another zero could have counted. Its energy hasn't been tested against measurement."], "structure": {"cell": {"a": 4.396, "c": 26.577}, "sites": [["Ca", "3a", 0, 0, 0], ["Cu", "3b", 0, 0, 0.5], ["Au", "6c", 0, 0, 0.1373], ["Au", "6c", 0, 0, 0.4014], ["Ga", "6c", 0, 0, 0.2448]], "relaxed_in": "r²SCAN", "starting_structure": "a calculated one from the Alexandria database"}, "values": {"unscreened_plasma_energy_of_free_electrons_eV": 6.26, "least_unscreened_plasma_energy_over_polarisations_eV": 4.09, "polarisation_of_plasmon_and_onset": "across c", "lowest_plasmon_eV": 11.69, "interband_onset_eV": null, "reflectance_percent": {"450 nm": 60, "550 nm": 70, "633 nm": 77, "650 nm": 77}, "permittivity_at_633_nm": {"ε1": -14, "ε2": 16}, "interband_ε2": {"0.5 eV": 66, "0.75 eV": 36, "1 eV": 31, "1.25 eV": 27, "1.5 eV": 22, "2 eV": 15, "3 eV": 7.6, "5 eV": 5.3}, "plasmonic_quality_−ε1/ε2_at_633_nm": 0.89, "colour_CIELAB": {"L*": 87, "a*": 3, "b*": 9, "C*": 10}, "sunlight_absorbed_by_an_opaque_piece_percent": 28, "daylight_through_a_10_nm_film_percent": 31, "width_of_hyperbolic_range_eV": 0.0, "absorption_of_a_small_sphere_in_water_um2_per_um3": {"400 to 700 nm": 22, "700 to 1350 nm": 2.9}, "mean_interband_ε2_from_800_to_2500_nm": 34}, "ground_state": {"method": "r²SCAN", "program": "dft", "energy_above_hull_meV_per_atom": 94, "magnetic_order": "none"}, "notes_on_the_results": {"notes": ["The free electrons' plasma energy is 6.26 eV (7.1 across c and 4.1 along c). The plasmon is given for light polarised across c, where the crystal conducts best. With the transitions between bands, the lowest plasmon lies at 11.69 eV, where that polarisation's ε₁ rises through zero and ε₂, with the free electrons' part, is 1.4.", "For light polarised across c, the ε₂ of the transitions between bands is already over 1 at 0.3 eV, the lowest energy that is looked at, so no onset is given. A clear window, in which it stays under 1 just above the plasmon, is looked for only where the plasmon lies under 5 eV.", "At 633 nm, by axis, ε is −17 + 8.6i across c and −8.6 + 32i along c. Depending on the polarisation, it reflects 82% across c and 66% along c, a contrast of 16 points.", "The absorption of a small sphere of it in water has no strong, clear peak between 0.5 and 5 eV, but rises to 83 μm² per μm³ by 5 eV. The sphere's plasmon needs ε₁ near −3.5 and a small ε₂.", "From 0.85 eV to 1.82 eV, ε₁ is negative for one polarisation and positive for another, and that is the widest of several such stretches. But to count as hyperbolic it has to be larger in size than ε₂ in both, and no such range is 0.05 eV wide. Within that stretch it comes nearest at 1.41 eV, where ε is −35 + 22i across c and 11 + 28i along c."]}, "run_times": {"this_property": ["r²SCAN single point with independent-particle optics (8 atoms, 400 k-points, 117 bands, k·p interpolation between the k-points): 73 s on 4 vCPUs (AMD EPYC)."]}}